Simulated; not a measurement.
{"formula": "Sb2Se3", "space_group": "Pnma", "property": "large polarons", "method": {"name": "r²SCAN+rVV10, by Fröhlich's model and Feynman's solution of it, from the band masses, the Born charges and the vibrations at Γ, with the response to a field in r²SCAN", "program": "dft", "known_error": "In our tests on six simple semiconductors and halides, the electrons' coupling lay within 20% of the value that follows from measurements in five (listed by Devreese, arXiv:cond-mat/0004497) and was half of it in CuCl (whose measured phonon we took from memory), and holes, edges of d or f bands and compounds of Pb, Bi or Po weren't tested."}, "notes": ["Spin–orbit coupling is left out. Where an edge is made of the levels of Sb or Se, other than s levels, it can change that carrier's mass severalfold, and the other values change with the mass.", "Masses are in electron masses, at the polar phonons' energy from each band edge, and α is the Fröhlich coupling. The model leaves out short-range forces, which can trap a carrier whatever its α.", "Here k is in the reciprocal vectors of the cell that is given.", "The remaining notes are on the crystal's structure and ground state.", "A crystal with this formula and space group has been made, but this one began from another, predicted structure, and needn't have the same arrangement of atoms."], "caution": "Some of these results are doubtful; see the notes after them.", "values": {"electron_frohlich_coupling": null, "electron_polaron_binding_meV": null, "electron_polaron_mass_m_e": null, "hole_frohlich_coupling": null, "hole_polaron_binding_meV": null, "hole_polaron_mass_m_e": null, "mean_longitudinal_polar_phonon_meV": null}, "structure": {"cell": {"a": 12.352, "b": 3.83, "c": 12.606}, "sites": [["Sb", "4c", 0.0253, 0.25, 0.2429], ["Sb", "4c", 0.2585, 0.25, 0.0665], ["Se", "4c", 0.3853, 0.25, 0.5311], ["Se", "4c", 0.2333, 0.25, 0.2709], ["Se", "4c", 0.5165, 0.25, 0.8826]], "relaxed_in": "r²SCAN+rVV10", "starting_structure": "a calculated one from the Alexandria database"}, "ground_state": {"method": "r²SCAN+rVV10", "program": "dft", "energy_above_hull_meV_per_atom": 68, "magnetic_order": "none"}, "notes_on_the_results": {"notes": ["A polar vibration is so soft that the coupling depends on small errors in the forces. The lowest polar one lies at 30 cm⁻¹, and its kinetic energy is 51% Se and 49% Sb. Adding (2.5 meV)² to the square of each vibration's energy changes the coupling by more than our limit of 8%.", "ε∞ is 10.09 and ε₀ is 16.3, and 1/ε∞ − 1/ε₀, as a mean over directions, is 0.0365. The longitudinal polar modes that screen most lie between 4 and 28 meV. One mean stands for them only roughly. Of all this, only ε∞ counts as a value.", "Electrons, at Γ: the conductivity mass is 0.17, and α uses ⟨√m⟩² = 0.19. Summed over the polar modes, α is 0.51, and with a mean phonon of 15 meV the length √(ħ/2mω) is 36.8 Å. The polaron is bound by 7.7 meV, and its mass is 0.19. By direction and band, the masses run from about 0.099 to 0.31 or more, so one mass stands for them only roughly. None of these numbers for the electrons counts as a value, since they rest on that soft vibration.", "Holes, at a point near k = (0.22, 0, 0): the conductivity mass is 0.93, and α uses ⟨√m⟩² = 0.94. Summed over the polar modes, α is 1.11, and with a mean phonon of 16 meV the length √(ħ/2mω) is 16.1 Å. The polaron is bound by 17.6 meV, and its mass is 1.1. At 0.22 Å⁻¹ from this edge the band is still within 0.05 eV of it, where even the heaviest fitted mass would put it 0.16 eV away. So the band is flatter along that way than the model takes it to be, or has another valley there, and these carriers' values are rough. None of these numbers for the holes counts as a value, since they rest on that soft vibration.", "With so narrow a calculated gap, ε∞ and a light band's mass can be far off, and the polarons' values with them.", "The remaining notes are on the crystal's structure and ground state.", "The crystal's relaxation moved far from the starting structure.", "The crystal lies 68 meV per atom above another structure of this formula, a measured one (COD 1537807) in space group Pnma too but with its atoms arranged differently.", "In r²SCAN+rVV10, a gap as narrow as this crystal's is often half the real one, or less."]}, "run_times": {"this_property": ["r²SCAN+rVV10 finite-difference Γ-point phonons with their ground state (20 atoms, 90 k-points): 12 min on 16 vCPUs (Intel Xeon).", "r²SCAN DFPT permittivity and Born charges with their ground state (20 atoms, 90 k-points, further k-points of its own for the field's response): 5.8 min on 16 vCPUs (Intel Xeon).", "r²SCAN+rVV10 single point with band energies, 2 runs (20 atoms, 40 k-points): 38 s (bands at 56 k-points) and 44 s (bands at 99 k-points) on 16 vCPUs (Intel Xeon).", "r²SCAN+rVV10 single point with band energies (20 atoms, 40 k-points, bands at 1 k-point): 24 s on 4 vCPUs (Intel Xeon).", "Together these used 5.3 vCPU-hours."]}}